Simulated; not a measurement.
{"formula": "Hf5Co4In", "space_group": "P4/mmm", "property": "relaxed structure and formation energy", "method": {"name": "r²SCAN", "program": "dft", "known_error": "On magnetic metals in our tests, it missed measured formation enthalpies by 0.08 eV per atom and volumes by 2% on average. Its competing phases and elements may have used any of our builds. Put on one zero, their energies agreed within 0.13 meV per atom in nine of ten, but about one magnetic run in fifty ended in another state."}, "notes": ["A learned potential took the relaxation's first steps, and DFT finished it. No distortion of lower symmetry was looked for, except any that an order of spins or orbitals brings, so the crystal may be unstable against one.", "The values with spin–orbit coupling rest on a further run, with no atom moved and the spins started along c. All the others leave it out.", "The hull is built from a list of measured and predicted phases of these elements, in the same method. Most of those were relaxed by a learned potential and then loosely by DFT, which in a few left the potential's cell as it was.", "In our tests the cohesive energies of 22 transition metals missed by 0.4 eV per atom on average, and a compound carries its elements' errors in proportion.", "The states at the Fermi level are averaged over about 0.1 eV.", "A label such as Hf1 counts that element's sites, in the structure's order.", "The formation energy is relative to hcp Hf, ferromagnetic fcc Co (lower in r²SCAN than its usual form) and tetragonal In.", "Our list of phases has no other structure of this formula, so none was compared.", "r²SCAN puts the magnetic metals Cr, Fe and Co too low in energy beside many of their compounds, so one that has been made can seem unstable, most of all where that element is among its competing phases. In our tests, the formation energies of CoSb, Co₂P, Zr₂Co, HfCo₂, FeGe, FeSi and Cr₃Si lay about 0.1 to 0.2 eV per atom above measured ones, but those of Pt's alloys with Cr or Fe (CrPt₃, FePt, FePt₃ and Fe₃Pt) lay about as far below.", "r²SCAN can give a metal moments that are too large, or that the real one lacks, and can choose the wrong order."], "caution": "Some of these results are doubtful; see the notes after them.", "values": {"formation_energy_eV_per_atom": -0.356, "energy_above_hull_meV_per_atom": 29, "cohesive_energy_eV_per_atom": 5.67, "band_gap_eV": 0.0, "states_at_fermi_level_per_eV_per_atom": 0.49, "unenhanced_sommerfeld_coefficient_mJ_per_K2_per_mol_of_atoms": 1.16, "density_g_per_cm3": 12.09, "volume_Å3_per_atom": 17.07, "magnetic_order": "antiferromagnetic", "kind_of_order_is_decided_in_this_method": false, "net_moment_μB_per_formula_unit": 0.0, "formation_energy_with_spin_orbit_eV_per_atom": -0.364, "band_gap_with_spin_orbit_eV": 0.0, "states_at_fermi_level_with_spin_orbit_per_eV_per_atom": 0.49, "dimensions_of_bonding": 3, "is_polar": false, "nearest_neighbours_Å": {"Hf–Co": 2.73, "Hf–In": 3.15}, "neighbours": {"Hf1": "8 Co at 2.74 Å and 6 Hf (4 at 3.15 and 2 at 3.17 Å)", "Hf2": "8 Co at 2.73 Å and 6 Hf (4 at 3.15, 1 at 3.17 and 1 at 3.19 Å)", "Hf3": "4 Co at 2.75 Å, 4 In at 3.15 Å and 5 Hf (4 at 3.15 and 1 at 3.19 Å)", "Co1": "8 Hf (4 at 2.73 and 4 at 2.74 Å) and 6 Co (4 at 3.15, 1 at 3.16 and 1 at 3.18 Å)", "Co2": "8 Hf (4 at 2.73 and 4 at 2.75 Å) and 5 Co (4 at 3.15 and 1 at 3.16 Å)", "In": "8 Hf at 3.15 Å and 4 In at 3.15 Å [cuboctahedron]"}, "shortest_distances_of_other_pairs_Å": {"Co–In": 3.83}, "lowest_mixture_of_other_formulas": [{"formula": "HfCo", "space_group": "Pm-3m", "share_of_atoms": 0.72, "formation_energy_eV_per_atom": -0.412, "structure_is_from": "the Materials Project"}, {"formula": "Hf5Co2In4", "space_group": "Pbam", "share_of_atoms": 0.22, "formation_energy_eV_per_atom": -0.338, "structure_is_by_analogy": true}, {"formula": "Hf2In", "space_group": "I4/mmm", "share_of_atoms": 0.06, "formation_energy_eV_per_atom": -0.22, "structure_is_by_analogy": true}], "energy_above_that_mixture_meV_per_atom": 29}, "structure": {"cell": {"a": 3.153, "c": 17.166}, "sites": [["Hf", "1a", 0, 0, 0], ["Hf", "2g", 0, 0, 0.1848], ["Hf", "2g", 0, 0, 0.3706], ["Co", "2h", 0.5, 0.5, 0.0928], ["Co", "2h", 0.5, 0.5, 0.2768], ["In", "1d", 0.5, 0.5, 0.5]], "relaxed_in": "r²SCAN", "before_relaxation": {"source": "a calculated one from the Alexandria database", "space_group": "P4/mmm", "cell": {"a": 3.133, "c": 17.155}, "sites": [["Hf", "1a", 0, 0, 0], ["Hf", "2g", 0, 0, 0.1837], ["Hf", "2g", 0, 0, 0.3677], ["Co", "2h", 0.5, 0.5, 0.0904], ["Co", "2h", 0.5, 0.5, 0.2713], ["In", "1d", 0.5, 0.5, 0.5]]}}, "notes_on_the_results": {"notes": ["The magnetic order is undecided, since the lowest states are too close to rank with confidence."]}, "run_times": {"relaxation_and_ground_state": ["The learned potential PET-OMat, first guess at the structure, which DFT may not use (10 atoms): 10 s on 4 vCPUs (AMD EPYC).", "r²SCAN single point, 15 runs: from 19 s (10 atoms, 196 k-points, light settings) to 93 s (20 atoms, 98 k-points, spin-polarised, light settings) on 4 vCPUs (Intel Xeon), summing to 13 min.", "r²SCAN single point, 19 runs (spin-polarised): from 9 s (20 atoms, 128 k-points, light settings) to 3.5 min (40 atoms, 132 k-points) on 16 vCPUs, summing to 11 min.", "r²SCAN relaxation, 3 runs (spin-polarised): from 15 s (10 atoms, 288 k-points, 6 steps) to 6.4 min (40 atoms, 72 k-points, 9 steps) on 16 vCPUs, summing to 7.2 min.", "r²SCAN single point with band energies (20 atoms, 242 k-points, bands at 113 k-points, spin-polarised): 1.7 min on 16 vCPUs (Intel Xeon).", "r²SCAN single point with density of states (20 atoms, 81 k-points, 648-point k-mesh for the density of states, spin-polarised): 59 s on 16 vCPUs (Intel Xeon).", "r²SCAN+SOC single point with density of states (20 atoms, 81 k-points, 648-point k-mesh for the density of states): 2.3 min on 16 vCPUs (AMD EPYC).", "Together these used 7.2 vCPU-hours."]}}